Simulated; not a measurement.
{"formula": "AuTaS2", "space_group": "P6_3/mmc", "property": "optical response and colour of a metal", "method": {"name": "r²SCAN", "program": "dft", "known_error": "In our tests on 21 metals, its reflectance near 633 nm missed the measured one by 4 percentage points in the median, but by 19 to 28 in copper, TiN and AuAl₂, and in an earlier test by 38 in VN."}, "notes": ["The spectrum is that of independent particles, without local fields or spin–orbit coupling. The free electrons' damping isn't calculated, but taken as 0.1 eV. The transitions between bands are smeared by 0.1 eV, and their lifetimes, which would smooth peaks and dips, are left out.", "A reflectance is a flat surface's at normal incidence, and the colour is that of its mirror reflection in daylight. They and ε are means over polarisations. The film is free-standing and has that mean ε, and the sunlight is AM1.5G. The sphere is far smaller than the wavelength, and a value for a range is a mean over photon energy. The dip is the lowest clear local minimum from 390 to 750 nm, and its place is only rough.", "r²SCAN puts the filled d bands of Au too high, so any transitions from them begin too low, in a true metal by some tenths of an eV."], "caution": "Some of these results are doubtful; see the notes after them.", "values": {"unscreened_plasma_energy_of_free_electrons_eV": null, "polarisation_of_plasmon_and_onset": "none, as they are those of the mean ε", "lowest_plasmon_eV": null, "interband_onset_eV": 0.73, "reflectance_percent": {"450 nm": 31, "550 nm": 43, "633 nm": 43, "650 nm": 43}, "permittivity_at_633_nm": {"ε1": 13, "ε2": 13}, "dip_in_reflectance": {"wavelength_nm": 440, "reflectance_percent": 29}, "interband_ε2": {"0.5 eV": 0.0, "0.75 eV": 1.5, "1 eV": 7.7, "1.25 eV": 9.6, "1.5 eV": 9.1, "2 eV": 13, "3 eV": 7.2, "5 eV": 9.8}, "colour_CIELAB": {"L*": 71, "a*": -5, "b*": 11, "C*": 12}, "sunlight_absorbed_by_an_opaque_piece_percent": 60, "daylight_through_a_10_nm_film_percent": 31, "width_of_hyperbolic_range_eV": 0.0, "absorption_of_a_small_sphere_in_water_um2_per_um3": {"400 to 700 nm": 11, "700 to 1350 nm": 2.7}, "mean_interband_ε2_from_800_to_2500_nm": 6.0}, "structure": {"cell": {"a": 3.328, "c": 15.478}, "sites": [["Au", "2a", 0, 0, 0], ["Ta", "2c", "1/3", "2/3", 0.25], ["S", "4e", 0, 0, 0.1505]], "relaxed_in": "r²SCAN", "starting_structure": "a calculated one from the Alexandria database"}, "ground_state": {"method": "r²SCAN", "program": "dft", "energy_above_hull_meV_per_atom": 0, "magnetic_order": "none"}, "notes_on_the_results": {"notes": ["In this method it is a semimetal, whose few free carriers depend on how the Fermi level is smeared. Their plasma energy comes out about 1.2 eV (1.2 across c and 1.1 along c), which is too rough to count as a value, and the plasmon gets none either.", "Up to 8 eV, the mean ε₂ of the transitions between bands has local peaks of 14 at 2.3 eV, 13 at 3.6 eV, 11 at 5.2 eV and 10 at 6.5 eV. It first reaches 1 at 0.73 eV.", "Between 0.5 and 5 eV, a small sphere of it in water absorbs with its most prominent peak at 2.72 eV, where its cross-section for each volume is 18 μm² per μm³ and ε is 0.78 + 8.4i for the polarisation that absorbs most. By 5 eV that cross-section has risen further, to 31. The sphere's plasmon needs ε₁ near −3.5 and a small ε₂.", "From 6.54 eV to 8 eV, the highest that is looked at, ε₁ is negative for one polarisation and positive for another, and that is the widest of several such stretches. But to count as hyperbolic it has to be larger in size than ε₂ in both, and no such range is 0.05 eV wide. Within that stretch it comes nearest at 7.99 eV, where ε is 0.95 + 4.5i across c and −4.1 + 6.4i along c.", "The remaining notes are on the crystal's structure and ground state.", "The ground state's bands, in r²SCAN, touch or overlap only slightly, and that functional can close a real gap."]}, "run_times": {"this_property": ["r²SCAN single point with independent-particle optics (8 atoms, 507 k-points, 99 bands, k·p interpolation between the k-points): 45 s on 4 vCPUs (AMD EPYC)."]}}